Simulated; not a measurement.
{"formula": "SrCa2ZnF8", "space_group": "P2/m", "property": "band gap under pressure", "method": {"name": "r²SCAN, from cells of slightly less and more volume with the shape and atoms relaxed, at 0 K", "program": "dft", "known_error": "In our tests of r²SCAN on nine mostly stiff crystals without moments, the gap's dE/d ln V was on average 1.0 eV from the measured one and its dE/dP 7 meV per GPa, though a soft crystal's error per GPa can be many times that."}, "notes": ["The remaining notes are on the crystal's structure and ground state.", "The gap of a halide in r²SCAN is typically 25 to 35% too narrow, by our tests."], "caution": "Some of these results are doubtful; see the notes after them.", "values": {"gap_slope_with_pressure_meV_per_GPa": 45.3, "gap_slope_with_log_volume_eV": -3.81, "least_direct_gap_slope_with_log_volume_eV": -3.33, "hydrostatic_bulk_modulus_GPa": 84.0}, "structure": {"cell": {"a": 3.96, "b": 7.546, "c": 5.394, "beta": 94.49}, "sites": [["Sr", "1a", 0, 0, 0], ["Ca", "2l", 0.5, 0.2639, 0.5], ["Zn", "1b", 0, 0.5, 0], ["F", "2m", 0.4885, 0, 0.7345], ["F", "2n", 0.4381, 0.5, 0.2313], ["F", "4o", 0.0345, 0.2755, 0.753]], "relaxed_in": "r²SCAN", "starting_structure": "a calculated one from the Alexandria database"}, "ground_state": {"method": "r²SCAN", "program": "dft", "energy_above_hull_meV_per_atom": 68, "band_gap_eV": 6.15, "magnetic_order": "none"}, "notes_on_the_results": {"notes": ["With 2% less and more volume (steps of 0.02 in ln V), and the shape and atoms relaxed, the pressure changes by +1.77 and −1.59 GPa, which is a bulk modulus of 84.0 GPa. Each 1% of volume changes a by 0.47%, b by 0.27% and c by 0.27%, and the angles too.", "The r²SCAN gap changes by +78 meV when squeezed and by −75 meV when stretched, so dE/d ln V is −3.81 eV and dE/dP is 45.3 meV per GPa.", "The least direct gap changes by +68 meV when squeezed and by −65 meV when stretched, so its dE/d ln V is −3.33 eV and its dE/dP is 39.6 meV per GPa.", "In this method a strain lowers the structure's energy, so it is mechanically unstable, and these results are for it with its symmetry kept."]}, "run_times": {"this_property": ["r²SCAN relaxation in a fixed cell, 9 runs (12 atoms, 240 k-points): from 9 s (1 step) to 19 s (5 steps) on 16 vCPUs (AMD EPYC), summing to 2.0 min.", "r²SCAN single point with band energies, 3 runs (12 atoms, 60 k-points): from 15 s (bands at 70 k-points) to 17 s (bands at 77 k-points) on 4 vCPUs (AMD EPYC), summing to 49 s.", "Together these used 35 vCPU-minutes."]}}